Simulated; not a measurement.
{"formula": "SrZn2Bi2", "space_group": "Fmmm", "property": "orbital make-up of the electronic states", "method": {"name": "r²SCAN+rVV10, with Löwdin's projections of the states", "program": "our DFT code", "known_error": "In our tests on 61 crystals, our DFT code and VASP agreed within 0.05 eV on a centre and 1 point on a share nine times in ten, but another choice of orbitals often changes a share by 10 to 60% of itself, and typically moves a centre by 0.1 eV, or by 0.3 for an early metal's d and 0.7 for a metal's p."}, "notes": ["Our DFT code projects the states on free atoms' orbitals, made orthogonal by Löwdin's method, and our own script averages over energy, so counts and shares are approximate.", "A shell's centre is the mean energy of the middle 80% of its filled states, over all its element's atoms, and its marks are the means around their 10% and 90% points. Its count includes its share of the bonds, so a formally empty shell has one too.", "In our tests against measurement (in arXiv:1505.05245 and arXiv:2007.11150), r²SCAN put the d states of Zn and Cd 1.6 to 3.2 eV too high.", "Energies are from the Fermi level, and states are counted down to −17 eV. A shell may have gaps between its marks, so its centre is a mean and needn't be a level. Weight in a distant band can pull a mark far out, and the centre too.", "Densities of states are of both spins, and are converged to about 5%, except beside narrow peaks and in dips. Those at the Fermi level are averaged over about 0.1 eV, so beside a steep edge they take in its tail.", "The rest of the states lies in shells that aren't named, such as most elements' outer s, or in no orbital, as between the atoms. Most metals' empty p shells aren't projected on, so their neighbours' counts and shares take in part of that weight.", "The empty d shell of Sr is projected on for the shares, and not for the counts.", "The d shell of Sr is wide enough to take in part of the neighbours' states, so its weight at the Fermi level can be too high.", "These states are calculated without spin–orbit coupling, which would split Bi 6p."], "caution": "The crystal's structure or ground state is in some doubt; see the notes after the results.", "values": {"filled_shells": {"Zn 3d": {"electrons_per_atom": 10.0, "centre_eV": -7.67, "lower_mark_eV": -8.0, "upper_mark_eV": -7.3}, "Bi 6s": {"electrons_per_atom": 1.9, "centre_eV": -11.2, "lower_mark_eV": -12.6, "upper_mark_eV": -6.0}, "Bi 6p": {"electrons_per_atom": 4.1, "centre_eV": -2.95, "lower_mark_eV": -6.2, "upper_mark_eV": -0.8}}, "states_at_the_fermi_level_per_eV_per_atom": 0.25, "mean_states_per_eV_per_atom_in_ranges_from_the_fermi_level": {"−1.5 to 0 eV": 0.36, "−0.3 to 0 eV": 0.31, "0 to 0.3 eV": 0.21, "0 to 1.5 eV": 0.37}, "shares_at_the_fermi_level_percent": {"Bi 6p": 57, "Sr 4d": 13, "Bi 6s": 4, "Zn 3d": 1, "the rest": 25}, "states_at_the_fermi_level_per_eV_per_atom_of_its_element": {"Sr 4d": 0.16, "Zn 3d": 0.005, "Bi 6s": 0.027, "Bi 6p": 0.35}}, "structure": {"cell": {"a": 7.045, "b": 7.109, "c": 10.717}, "sites": [["Sr", "4a", 0, 0, 0], ["Zn", "8i", 0, 0, 0.3892], ["Bi", "8f", 0.25, 0.25, 0.25]], "relaxed_in": "r²SCAN+rVV10", "starting_structure": "a calculated one from the Alexandria database"}, "ground_state": {"method": "r²SCAN+rVV10", "program": "our DFT code", "energy_above_hull_meV_per_atom": 118, "magnetic_order": "none"}, "notes_on_the_results": {"notes": ["Within 1.5 eV of the Fermi level the density of states, per eV and atom and averaged over about 0.1 eV, is highest (0.83) at +1.45 eV. Within 1.5 eV of the Fermi level it is lowest (0.21) at +0.15 eV.", "The remaining notes are on the crystal's structure and ground state.", "The crystal's structure is within 0.1 Å of space group I4/mmm.", "Another structure of this formula, one built by analogy with a form of SrZn₂Sb₂, in space group P-3m1, lies 61 meV per atom below the crystal."]}, "run_times": {"this_property": ["Our DFT code, r²SCAN+rVV10 single point with density of states, 2 runs (5 atoms, 8×8×8 k-mesh, 15×15×15 k-mesh for the density of states): 22 to 31 s each on 16 vCPUs (Intel Xeon).", "Of these, the runs added for the analysis of the shells (methods run: r²SCAN+rVV10) used 5.9 vCPU-minutes.", "Of these, the runs added for the analysis of the Fermi level (methods run: r²SCAN+rVV10) used 8.3 vCPU-minutes.", "A calculation may also rest on runs that weren't added for it."]}}